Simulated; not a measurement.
{"formula": "MgHg2S3", "space_group": "Imm2", "property": "point defect", "of": {"defect": "interstitial H"}, "method": {"name": "HSE06 supercell at one k-point, with the atoms held where r²SCAN+rVV10 left them after a search in PBEsol, and corrected for its size", "program": "VASP 6.6.1, with our DFT code for the band gap and the permittivities, and pydefect 0.10.1 for the correction", "known_error": "Hydrogen's levels were 0.09 eV from measured ones on average in eight semiconductors."}, "notes": ["Charges from +1 to −1 were calculated, in a supercell of 48 atoms whose images lie 10.1 Å apart. There, at one mean-value k-point, away from Γ, VASP relaxed 13 defect structures with PBEsol, and then, with r²SCAN+rVV10, the best at each charge that the defect held. A relaxation stops, often at its first step in the second functional, once it is predicted to gain under 4 meV more in the first or 8 meV in the second, and that gain is counted. One that runs out of steps may have up to 50 meV left. The size correction (after Kumagai and Oba) uses a static permittivity of 13.0 to 15.6 by axis.", "Only its likeliest places were calculated, so a lower one may have been missed. Only the nearest neighbours are listed, so longer bonds may be left out.", "A shallow level's depth isn't the hybrid's own, since the model takes its mass and permittivity from the study in r²SCAN.", "The remaining notes are on the crystal's structure and ground state.", "Without spin–orbit coupling, a narrow gap in r²SCAN+rVV10 of a compound of Sb, Te, Hg or Tl can be too wide as well as too narrow."], "caution": "Some of these results are doubtful; see the notes after them.", "structure": {"cell": {"a": 4.125, "b": 12.313, "c": 5.781}, "sites": [["Mg", "2a", 0, 0, 0], ["Hg", "4d", 0, 0.3348, 0.0057], ["S", "2b", 0, 0.5, 0.2739], ["S", "4d", 0, 0.161, 0.2455]], "relaxed_in": "r²SCAN+rVV10", "starting_structure": "a calculated one from the Alexandria database"}, "values": {"host_band_gap_eV": 1.54, "stable_charges": [1, 0], "transition_levels": [{"charges": "+1/0", "above_valence_band_eV": 1.53, "below_conduction_band_eV": 0.01, "kind": "shallow donor"}]}, "ground_state": {"method": "r²SCAN+rVV10", "program": "our DFT code", "energy_above_hull_meV_per_atom": 54, "magnetic_order": "none"}, "notes_on_the_results": {"notes": ["VASP then ran HSE06 on two of the defect's structures and on the perfect cell, with the atoms held. Those are the states that were stable in r²SCAN or might become so, and the hybrid hasn't tested any other charge. The valence-band top is the perfect cell's highest level, moved by r²SCAN's step from its k-point to the true top, and the gap of 1.5 eV is HSE06's by our DFT code. These values leave out spin–orbit coupling, which narrows the ground state's gap by 0.02 eV.", "As the Fermi level rises through the gap, the defect's charge goes from +1 to 0. (+1/0) is shallow: no deeper state of its electron was found, and a hydrogen-like model with a calculated band mass of 0.15 free-electron masses binds it by roughly 0.01 eV. No negative state was found to be stable in the gap.", "Counting from the valence-band top, the study from r²SCAN+rVV10's energies, in the same gap, has (+1/0) shallow, about 0.01 eV from the conduction-band bottom by a hydrogen-like model.", "At a charge of +1, it has 1 S at 1.36 Å, and one Hg atom has moved 0.8 Å away from it.", "In HSE06 some of the charge is in a band at a charge of 0, so that state is left out.", "These further numbers aren't settled. A state at a charge of 0 isn't counted, since some of the charge is in a band. If it is counted, then by HSE06's own states, at +1 and 0, (+1/0) lies 0.78 eV inside the conduction band. The energy of so spread an electron depends on the cell. At its one k-point, the perfect crystal's lowest empty level lies 1.01 eV above the conduction-band bottom, and the electron gains up to 0.11 eV by exchange with itself.", "Another form of this crystal is 1 meV per atom lower, so this one may be unstable to a distortion that this supercell can't hold."]}, "run_times": {"this_property": ["Our DFT code, r²SCAN single point, 2 runs (6 atoms): 4 s (64 k-points) and 12 s (243 k-points) on 4 vCPUs (Intel Xeon 6975P-C).", "Our DFT code, r²SCAN single point with band energies (6 atoms, 144 k-points, bands at 162 k-points): 7 s on 16 vCPUs (AMD EPYC).", "Our DFT code, r²SCAN single point with band energies (6 atoms, 144 k-points, bands at 4 k-points): 7 s on 4 vCPUs (Intel Xeon Platinum 8488C).", "Our DFT code, HSE06 single point (6 atoms, 135 k-points): 48 s on 16 vCPUs (AMD EPYC).", "Our DFT code, r²SCAN single point with band energies (6 atoms, 135 k-points, bands at 4 k-points): 10 s on 4 vCPUs (AMD EPYC).", "Our DFT code, r²SCAN DFPT Γ-point phonons, permittivity and Born charges with their ground state (6 atoms, 144 k-points, 972-point k-mesh for the density and further k-points of its own for the field's response): 58 s on 16 vCPUs (AMD EPYC).", "pydefect, finite-size charge corrections, 14 runs: 2 to 3 s each on 4 vCPUs (AMD EPYC), summing to 39 s.", "Its runs, timed or not, include those on the perfect crystal, and the semilocal search for the defect's structures."]}}